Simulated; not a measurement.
{"formula": "Al2(HPO3)3", "space_group": "P6_3/m", "property": "band gap under pressure", "method": {"name": "r²SCAN, from cells of slightly less and more volume with the shape and atoms relaxed, at 0 K", "program": "dft", "known_error": "In our tests of r²SCAN on nine mostly stiff crystals without moments, the gap's dE/d ln V was on average 1.0 eV from the measured one and its dE/dP 7 meV per GPa, though a soft crystal's error per GPa can be many times that."}, "notes": ["The remaining notes are on the crystal's structure and ground state.", "The gap in r²SCAN is typically 20 to 30% too narrow, by our tests."], "caution": "Some of these results are doubtful; see the notes after them.", "values": {"gap_slope_with_pressure_meV_per_GPa": 64.4, "gap_slope_with_log_volume_eV": -2.09, "least_direct_gap_slope_with_log_volume_eV": -0.66, "hydrostatic_bulk_modulus_GPa": 32.5}, "structure": {"cell": {"a": 7.878, "c": 7.105}, "sites": [["Al", "4f", "1/3", "2/3", 0.0555], ["H", "6h", 0.0152, 0.1764, 0.25], ["P", "6h", 0.3612, 0.0495, 0.25], ["O", "6h", 0.1367, 0.5175, 0.25], ["O", "12i", 0.1654, 0.7217, 0.571]], "relaxed_in": "r²SCAN", "starting_structure": "a measured one from the Crystallography Open Database"}, "ground_state": {"method": "r²SCAN", "program": "dft", "energy_above_hull_meV_per_atom": 0, "band_gap_eV": 7.27, "magnetic_order": "none"}, "notes_on_the_results": {"notes": ["With 2% less and more volume (steps of 0.02 in ln V), and the shape and atoms relaxed, the pressure changes by +0.69 and −0.61 GPa, which is a bulk modulus of 32.5 GPa. Each 1% of volume changes a by 0.46% and c by 0.09%.", "The r²SCAN gap changes by +43 meV when squeezed and by −41 meV when stretched, so dE/d ln V is −2.09 eV and dE/dP is 64.4 meV per GPa.", "The least direct gap changes by +16 meV when squeezed and by −11 meV when stretched, so its dE/d ln V is −0.66 eV and its dE/dP is 20.4 meV per GPa.", "A slope of under 1 eV in the volume is within the method's error, so even its sign is unsure."]}, "run_times": {"this_property": ["r²SCAN relaxation in a fixed cell, 5 runs (34 atoms, 150 k-points): from 10 s (2 steps) to 25 s (7 steps) on 16 vCPUs (AMD EPYC), summing to 88 s.", "r²SCAN single point with band energies, 3 runs (34 atoms, 36 k-points): from 7 s (bands at 21 k-points) to 9 s (bands at 22 k-points) on 16 vCPUs (AMD EPYC), summing to 24 s.", "Together these used 30 vCPU-minutes."]}}